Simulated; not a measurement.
{"formula": "LiScAs2O7", "space_group": "C2", "property": "electronic permittivity and Born charges", "method": {"name": "HSE06 perturbation theory, with the ions held, on the structure from r²SCAN", "program": "our DFT code", "known_error": "In our tests of HSE06 on 19 crystals without moments, the electronic permittivity was typically 2% from the measured one, and at worst 35% too low."}, "notes": ["The indices and the reflectance, at normal incidence, hold well below the gap and above the vibrations, and the polarisability is by Clausius and Mossotti's relation. A single permittivity is a mean over directions, and the single index and the reflectance follow from the mean electronic permittivity. The principal indices are listed lowest first, and the birefringence is their spread.", "Tensors have x along a and y in the plane of a and b, and a Born tensor is that of the atom at its site's listed position, with a row for each direction of the field. An element's sites are numbered in the structure's order.", "The remaining notes are on the crystal's structure and ground state.", "The gap in r²SCAN is typically 20 to 30% too narrow, by our tests."], "caution": "Some of these results are doubtful; see the notes after them.", "values": {"electronic_permittivity": 3.05, "refractive_index": 1.75, "principal_refractive_indices": [1.737, 1.745, 1.753], "birefringence": 0.016, "reflectance_below_the_gap": 0.074, "electronic_polarisability_Å3_per_formula_unit": 13.3, "electronic_permittivity_tensor": [[3.05, 0, -0.01], [0, 3.02, 0], [-0.01, 0, 3.07]], "born_charges_e": [{"site": "Li", "mean": 1.22, "tensor": [[1.14, 0, 0.1], [0, 1.32, 0], [0.15, 0, 1.21]]}, {"site": "Sc", "mean": 4.06, "tensor": [[3.79, 0, 0.23], [0, 4.08, 0], [-0.01, 0, 4.31]]}, {"site": "As", "mean": 3.87, "tensor": [[4.3, 0.05, -0.17], [0.39, 3.6, 0.39], [-0.04, 0.27, 3.71]]}, {"site": "O1", "mean": -1.9, "tensor": [[-3.43, 0, 0.63], [0, -1.07, 0], [0.63, 0, -1.2]]}, {"site": "O2", "mean": -1.86, "tensor": [[-1.65, 0.17, -0.62], [0.21, -1.56, 0.41], [-0.5, 0.41, -2.36]]}, {"site": "O3", "mean": -1.92, "tensor": [[-1.35, -0.39, -0.24], [-0.53, -2.62, -0.95], [-0.33, -0.97, -1.8]]}, {"site": "O4", "mean": -1.78, "tensor": [[-2.06, -0.36, 0.55], [-0.39, -1.58, 0.46], [0.49, 0.44, -1.71]]}]}, "structure": {"cell": {"a": 6.794, "b": 8.557, "c": 4.857, "beta": 103.97}, "sites": [["Li", "2a", 0, 0, 0], ["Sc", "2a", 0, 0.3798, 0], ["As", "4c", 0.2161, 0.7141, 0.409], ["O", "2b", 0, 0.7861, 0.5], ["O", "4c", 0.1116, 0.1957, 0.2814], ["O", "4c", 0.1755, 0.5415, 0.2506], ["O", "4c", 0.2475, 0.857, 0.1872]], "relaxed_in": "r²SCAN", "starting_structure": "a calculated one from the Materials Project"}, "ground_state": {"method": "r²SCAN", "program": "our DFT code", "energy_above_hull_meV_per_atom": 0, "magnetic_order": "none"}, "repeats": [{"of": "the electrons' response", "report": ["VASP calculated the response to a field from finite fields in HSE06, on the structure from r²SCAN.", "Electronic permittivity ε∞, with the ions held: 3.00 along b, and from 3.03 to 3.05 in the plane of a and c, with a mean of 3.03. Well below the gap and above the vibrations, the mean gives a refractive index of 1.740, and the birefringence is 0.016.", "Born charges in e, as means over directions, with their range over an element's sites: Li +1.22, Sc +4.04, As +3.85, O −1.91 to −1.78.", "VASP's response to a field is on a fixed k-mesh, and unlike our DFT code's has no test of its own error. We set its finite fields up to 2.5 times as strong as those from which VASP warns of tunnelling."]}], "notes_on_the_results": {"notes": ["The structure's stability wasn't tested in HSE06. In r²SCAN a vibration at Γ is imaginary, at 44i cm⁻¹."]}, "run_times": {"this_property": ["Our DFT code, HSE06 single point (11 atoms, 24 k-points): 6 s on 16 vCPUs (AMD EPYC).", "Our DFT code, HSE06 DFPT permittivity and Born charges with their ground state (11 atoms, 24 k-points, further k-points of its own for the field's response): 26 s on 16 vCPUs (AMD EPYC).", "Together these used 8.5 vCPU-minutes."]}}